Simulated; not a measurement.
{"formula": "Ti2MnFeIr2Al2", "space_group": "P-4m2", "property": "orbital make-up of the electronic states", "method": {"name": "r²SCAN, with Löwdin's projections of the states", "program": "our DFT code", "known_error": "In our tests on 61 crystals, our DFT code and VASP agreed within 0.05 eV on a centre and 1 point on a share nine times in ten, but another choice of orbitals often changes a share by 10 to 60% of itself, and typically moves a centre by 0.1 eV, or by 0.3 for an early metal's d and 0.7 for a metal's p."}, "notes": ["Our DFT code projects the states on free atoms' orbitals, made orthogonal by Löwdin's method, and our own script averages over energy, so counts and shares are approximate.", "A shell's centre is the mean energy of the middle 80% of its filled states, over all its element's atoms, and its marks are the means around their 10% and 90% points. Its count includes its share of the bonds, so a formally empty shell has one too.", "Energies are from the Fermi level, and states are counted down to −12 eV, or −17 for Ti 3d and Al 3p. A shell may have gaps between its marks, so its centre is a mean and needn't be a level. Weight in a distant band can pull a mark far out, and the centre too.", "Densities of states are of both spins, and are converged to about 5%, except beside narrow peaks and in dips. Those at the Fermi level are averaged over about 0.1 eV, so beside a steep edge they take in its tail.", "The rest of the states lies in shells that aren't named, such as most elements' outer s, or in no orbital, as between the atoms. Most metals' empty p shells aren't projected on, so their neighbours' counts and shares take in part of that weight.", "These states are calculated without spin–orbit coupling, which would split Ir 5d.", "The remaining notes are on the crystal's structure and ground state.", "r²SCAN puts the magnetic metals Cr, Fe and Co too low in energy beside many of their compounds, so one that has been made can seem unstable, most of all where that element is among its competing phases.", "r²SCAN can give a metal moments that are too large, or that the real one lacks, and can choose the wrong order."], "structure": {"cell": {"a": 4.242, "c": 6.193}, "sites": [["Ti", "2g", 0, 0.5, 0.2629], ["Mn", "1a", 0, 0, 0], ["Fe", "1c", 0.5, 0.5, 0.5], ["Ir", "1b", 0.5, 0.5, 0], ["Ir", "1d", 0, 0, 0.5], ["Al", "2g", 0, 0.5, 0.7423]], "relaxed_in": "r²SCAN", "starting_structure": "a calculated one from the Open Quantum Materials Database"}, "values": {"filled_shells": {"Ti 3d": {"electrons_per_atom": 2.9, "centre_eV": -2.5, "lower_mark_eV": -5.3, "upper_mark_eV": -0.6}, "Mn 3d": {"electrons_per_atom": 5.7, "centre_eV": -2.99, "lower_mark_eV": -4.7, "upper_mark_eV": -0.8}, "Fe 3d": {"electrons_per_atom": 7.0, "centre_eV": -1.62, "lower_mark_eV": -3.8, "upper_mark_eV": -0.3}, "Ir 5d": {"electrons_per_atom": 8.0, "centre_eV": -3.57, "lower_mark_eV": -5.2, "upper_mark_eV": -1.8}, "Al 3p": {"electrons_per_atom": 2.6, "centre_eV": -3.71, "lower_mark_eV": -6.3, "upper_mark_eV": -1.0}}, "states_at_the_fermi_level_per_eV_per_atom": 0.49, "mean_states_per_eV_per_atom_in_ranges_from_the_fermi_level": {"−1.5 to 0 eV": 0.76, "−0.3 to 0 eV": 0.7, "0 to 0.3 eV": 0.39, "0 to 1.5 eV": 0.52}, "shares_at_the_fermi_level_percent": {"Ti 3d": 24, "Fe 3d": 22, "Mn 3d": 21, "Ir 5d": 14, "Al 3p": 9, "the rest": 9}, "states_at_the_fermi_level_per_eV_per_atom_of_its_element": {"Ti 3d": 0.48, "Mn 3d": 0.83, "Fe 3d": 0.85, "Ir 5d": 0.28, "Al 3p": 0.18}}, "ground_state": {"method": "r²SCAN", "program": "our DFT code", "energy_above_hull_meV_per_atom": 18, "magnetic_order": "ferrimagnetic"}, "notes_on_the_results": {"notes": ["Within 1.5 eV of the Fermi level the density of states, per eV and atom and averaged over about 0.1 eV, is highest (1.00) at the lower end of that range. Within 1.5 eV of the Fermi level it is lowest (0.27) at +0.25 eV."]}, "run_times": {"this_property": ["Our DFT code, r²SCAN single point with density of states (8 atoms, 486 k-points, 2,816-point k-mesh for the density of states, spin-polarised): 59 s on 16 vCPUs (AMD EPYC)."]}}